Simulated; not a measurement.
{"material": "amorphous NbTbO₄ on GaN", "family": "amorphous insulators on GaN and silicon carbide", "design": {"channel": "GaN", "host": "Nb", "guest": "Tb", "share": 0.5, "nitrogen": 0}, "what": "one cell of amorphous NbTbO₄", "formula": "Nb16Tb16O64", "method": "Quenched from the melt with the learned potential PET-MAD, which also gave the vibrations, and relaxed with its cell in r²SCAN (our DFT code). The gap with vibrations is from one snapshot, so its difference from the gap at rest is noisy. A gap is at Γ. It passes over one filled level for every 20 anions, and up to as many empty ones that are spread over fewer than ten atoms. The number of empty levels that are passed over is 1 in r²SCAN, 1 in HSE06, and in dielectric-dependent PBE0 1 at rest and 3 in the snapshot. So those four gaps may not all end on the same level. With 1 empty level passed over in each, and the same filled ones, the gaps would be 3.76, 4.82, 5.50 and 5.35 eV. Our DFT code is version 0.2.0, and VASP is version 6.6.1, in our patched build r10. PET-MAD gives forces in two ways, as the gradient of its energy and by a quicker direct prediction, which needn't agree with it. This cell was quenched with the gradient, and the glasses in the method's own check against measurements with the direct forces. The optical permittivity is from r²SCAN in VASP.", "check_against_measurements": {"summary": "Barriers for holes were compared with 18 photoemission values from three groups, mostly of simple oxides on GaN. A change of insulator within one group's values was 0.63 eV off, against 1.03 eV for predicting no change, but among the metal oxides alone it was hardly better than predicting no change. Barriers for electrons failed the same check (1.6 eV off, no better than no change), and oxynitrides, the interface's own dipole and the other properties are unchecked.", "properties": {"barrier for holes": {"bar": "missed, with an error in a change of 0.63 eV, where 0.5 was allowed and predicting no change gives 1.03", "least_change_taken_as_resolved": "0.65 eV"}}, "failed": {"barrier for electrons": "an error in a change of 1.63 eV, against a bar of 0.50 and 1.60 for predicting no change"}}, "known_limit": "Against 12 measured cases on GaN and SiC, ten of this method's conduction edges were within about 0.8 eV, as often high as low. MgO's was about 3 eV too low, and that of an oxide of Al and Ti 1.5 eV too high. So a change in the barrier for electrons between insulators was no better than predicting none. Where our DFT code holds a lanthanide's 4f shell in the core, it uses pslibrary's PAW files with an added f projector. That projector was set by agreement with VASP, so a repeat in VASP isn't wholly independent.", "caveats": ["The learned potential treated Tb as Y. DFT has Tb with its 4f shell in the core, so the edges leave out any 4f levels.", "By our own rule, a cell is partly crystallised if its cations' strongest Bragg peak is over half a perfect crystal's. Glassy ones have 0.15 to 0.4 of it, and some lie between.", "The hybrid's gaps of these glasses can miss those of real films by about 2 eV either way. Silica's is 9.9 eV against a measured 8.9 (Afanas'ev and Stesmans, 2000), and MgO's barriers on GaN are 2.3 eV for holes and 0.1 for electrons, against a measured 1.2 and 2.8 (Supardan and colleagues, 2019)."], "quench_ps": 14.1, "partly_crystallised": false, "density_g_cm3": 6.116, "optical_permittivity_zz": 4.161, "gap_ev": {"r2scan": 3.761, "hse06": 4.82, "dielectric_dependent_pbe0": 5.499, "dielectric_dependent_pbe0_with_vibrations": 5.538}, "cations": {"Nb": {"anions_around": 5.562, "median_bond_angstrom": 1.952}, "Tb": {"anions_around": 7.188, "median_bond_angstrom": 2.352}}, "largest_force_left_ev_angstrom": 0.063, "structure_from_learned_potential": {"lattice_angstrom": [[11.185, 0.0, 0.0], [0.0, 11.185, 0.0], [0.0, 0.0, 11.185]], "sites_fractional": [["O", 0.2302, 0.1166, 0.118], ["O", 0.0059, 0.3966, 0.1887], ["Nb", 0.1209, 0.5448, 0.5921], ["Nb", 0.0373, 0.5407, 0.0981], ["O", 0.4766, 0.2319, 0.3974], ["O", 0.3848, 0.6557, 0.7646], ["O", 0.0406, 0.0592, 0.5819], ["O", 0.2504, 0.805, 0.9225], ["Tb", 0.7463, 0.8166, 0.9553], ["Nb", 0.4114, 0.1821, 0.027], ["O", 0.423, 0.4926, 0.5675], ["Tb", 0.6436, 0.9813, 0.2], ["O", 0.9343, 0.5487, 0.9738], ["Nb", 0.7665, 0.794, 0.6713], ["O", 0.8683, 0.9138, 0.8326], ["O", 0.4224, 0.0624, 0.8747], ["Nb", 0.1734, 0.3221, 0.7951], ["O", 0.5621, 0.4765, 0.1399], ["O", 0.4123, 0.6662, 0.0923], ["O", 0.4383, 0.4614, 0.9226], ["Tb", 0.7791, 0.536, 0.4633], ["O", 0.6061, 0.5107, 0.7686], ["O", 0.3479, 0.8649, 0.6758], ["Tb", 0.2008, 0.7776, 0.3406], ["Tb", 0.0581, 0.2432, 0.5117], ["O", 0.2603, 0.9301, 0.4359], ["Nb", 0.1075, 0.1601, 0.0107], ["O", 0.444, 0.3001, 0.731], ["O", 0.8569, 0.1915, 0.5438], ["O", 0.0376, 0.3799, 0.7055], ["O", 0.1239, 0.8934, 0.7237], ["O", 0.2126, 0.2067, 0.6831], ["Nb", 0.9806, 0.9931, 0.7423], ["Tb", 0.3226, 0.0565, 0.3025], ["Tb", 0.3564, 0.4745, 0.1043], ["O", 0.5045, 0.9895, 0.3806], ["O", 0.3567, 0.524, 0.306], ["Nb", 0.5728, 0.6556, 0.1385], ["O", 0.9581, 0.5645, 0.5693], ["O", 0.0645, 0.6728, 0.2011], ["Tb", 0.6039, 0.3319, 0.2701], ["Tb", 0.6385, 0.4347, 0.9527], ["Nb", 0.5086, 0.1487, 0.7594], ["Tb", 0.2373, 0.0147, 0.5991], ["O", 0.4526, 0.0742, 0.6124], ["O", 0.0173, 0.8628, 0.3504], ["O", 0.7283, 0.0047, 0.0332], ["O", 0.8165, 0.6837, 0.7828], ["O", 0.6942, 0.1438, 0.3251], ["O", 0.2592, 0.4495, 0.7377], ["O", 0.5835, 0.6694, 0.3018], ["O", 0.6953, 0.7091, 0.5479], ["O", 0.6003, 0.4687, 0.4102], ["O", 0.1273, 0.639, 0.7417], ["Tb", 0.8931, 0.5006, 0.78], ["Nb", 0.904, 0.7771, 0.2525], ["O", 0.4221, 0.7282, 0.4625], ["O", 0.8781, 0.7933, 0.0918], ["Tb", 0.3518, 0.3026, 0.5384], ["O", 0.8454, 0.6351, 0.3082], ["O", 0.7926, 0.411, 0.6263], ["O", 0.2934, 0.8803, 0.2062], ["O", 0.1844, 0.6566, 0.4969], ["O", 0.8947, 0.8923, 0.6102], ["O", 0.6844, 0.9863, 0.5318], ["O", 0.9589, 0.1606, 0.09], ["O", 0.4156, 0.2891, 0.1556], ["O", 0.7843, 0.3419, 0.8477], ["O", 0.8051, 0.3727, 0.3367], ["O", 0.5508, 0.2414, 0.9567], ["O", 0.4615, 0.0491, 0.1237], ["O", 0.5822, 0.8261, 0.0911], ["O", 0.6732, 0.1331, 0.7857], ["O", 0.1753, 0.4046, 0.5075], ["O", 0.9667, 0.1747, 0.3375], ["Nb", 0.7752, 0.2514, 0.6734], ["Tb", 0.8879, 0.0046, 0.4442], ["O", 0.6315, 0.8536, 0.7436], ["O", 0.0846, 0.0503, 0.8926], ["O", 0.7534, 0.2815, 0.1201], ["Nb", 0.8907, 0.2801, 0.2297], ["O", 0.6237, 0.2317, 0.5912], ["Nb", 0.4446, 0.5018, 0.7569], ["Nb", 0.4634, 0.5753, 0.4182], ["Tb", 0.384, 0.8665, 0.0481], ["Nb", 0.5967, 0.1131, 0.4603], ["O", 0.0591, 0.3049, 0.9282], ["O", 0.7891, 0.8958, 0.3041], ["O", 0.2721, 0.2493, 0.9366], ["O", 0.9027, 0.147, 0.7682], ["Nb", 0.2423, 0.7664, 0.7674], ["O", 0.2338, 0.1701, 0.449], ["O", 0.6828, 0.6268, 0.0092], ["Tb", 0.797, 0.1602, 0.9523], ["Tb", 0.5103, 0.8639, 0.564], ["O", 0.1813, 0.51, 0.0334]]}, "structure_after_r2scan": {"lattice_angstrom": [[11.23, 0.087, -0.483], [0.087, 11.221, -0.106], [-0.483, -0.106, 10.91]], "sites_fractional": [["O", 0.2379, 0.1476, 0.1264], ["O", 0.0189, 0.3871, 0.1939], ["Nb", 0.107, 0.5538, 0.5933], ["Nb", 0.0487, 0.5348, 0.1155], ["O", 0.4617, 0.2058, 0.38], ["O", 0.3895, 0.658, 0.7761], ["O", 0.0437, 0.0623, 0.5871], ["O", 0.2496, 0.7866, 0.9257], ["Tb", 0.7379, 0.8123, 0.9484], ["Nb", 0.4122, 0.1628, 0.9998], ["O", 0.4256, 0.5131, 0.5645], ["Tb", 0.6309, 0.9802, 0.1931], ["O", 0.9381, 0.5538, 0.9881], ["Nb", 0.7496, 0.8128, 0.6636], ["O", 0.8737, 0.9458, 0.8547], ["O", 0.3915, 0.0927, 0.8257], ["Nb", 0.1771, 0.3462, 0.7973], ["O", 0.5903, 0.4657, 0.1516], ["O", 0.4376, 0.6393, 0.1323], ["O", 0.4567, 0.4526, 0.92], ["Tb", 0.7648, 0.5471, 0.4455], ["O", 0.616, 0.5158, 0.7758], ["O", 0.3427, 0.8599, 0.6892], ["Tb", 0.1959, 0.7818, 0.3675], ["Tb", 0.0539, 0.2502, 0.5202], ["O", 0.2826, 0.9336, 0.4637], ["Nb", 0.1111, 0.1861, 0.011], ["O", 0.4457, 0.3154, 0.6987], ["O", 0.8554, 0.1997, 0.539], ["O", 0.035, 0.403, 0.6965], ["O", 0.1229, 0.8947, 0.7333], ["O", 0.201, 0.226, 0.6881], ["Nb", 0.9822, 0.0009, 0.7498], ["Tb", 0.3124, 0.0584, 0.3098], ["Tb", 0.3764, 0.4522, 0.0963], ["O", 0.4974, 0.9729, 0.3629], ["O", 0.3688, 0.4536, 0.314], ["Nb", 0.6132, 0.6399, 0.16], ["O", 0.9526, 0.5851, 0.5331], ["O", 0.0533, 0.6599, 0.2353], ["Tb", 0.6105, 0.311, 0.28], ["Tb", 0.6536, 0.4213, 0.9608], ["Nb", 0.5159, 0.169, 0.7423], ["Tb", 0.2446, 0.029, 0.6331], ["O", 0.4592, 0.0663, 0.6011], ["O", 0.0097, 0.864, 0.3638], ["O", 0.7092, 0.9952, 0.0257], ["O", 0.8215, 0.7068, 0.7802], ["O", 0.6911, 0.1256, 0.3397], ["O", 0.2634, 0.4652, 0.7383], ["O", 0.5978, 0.6436, 0.3353], ["O", 0.677, 0.7086, 0.551], ["O", 0.5973, 0.4427, 0.4271], ["O", 0.1037, 0.6333, 0.7568], ["Tb", 0.8909, 0.5171, 0.7863], ["Nb", 0.9, 0.7779, 0.2477], ["O", 0.3923, 0.7132, 0.4192], ["O", 0.8948, 0.8132, 0.0887], ["Tb", 0.3465, 0.324, 0.4958], ["O", 0.8005, 0.6426, 0.2594], ["O", 0.793, 0.4226, 0.6205], ["O", 0.2653, 0.8788, 0.218], ["O", 0.1942, 0.6841, 0.554], ["O", 0.8878, 0.9044, 0.6193], ["O", 0.673, 0.9657, 0.5399], ["O", 0.9657, 0.166, 0.0795], ["O", 0.4622, 0.2665, 0.1306], ["O", 0.7932, 0.3422, 0.8454], ["O", 0.8144, 0.3766, 0.3288], ["O", 0.5537, 0.2186, 0.9261], ["O", 0.4426, 0.0188, 0.0856], ["O", 0.5883, 0.8046, 0.1059], ["O", 0.6823, 0.1361, 0.765], ["O", 0.1631, 0.4212, 0.4971], ["O", 0.9611, 0.1678, 0.3345], ["Nb", 0.7791, 0.2634, 0.6687], ["Tb", 0.8838, 0.0094, 0.4435], ["O", 0.6297, 0.86, 0.7574], ["O", 0.1086, 0.0739, 0.888], ["O", 0.7525, 0.263, 0.1145], ["Nb", 0.8958, 0.2787, 0.2234], ["O", 0.6217, 0.2325, 0.5772], ["Nb", 0.4539, 0.5091, 0.7541], ["Nb", 0.4653, 0.5605, 0.4072], ["Tb", 0.3733, 0.8227, 0.0808], ["Nb", 0.586, 0.094, 0.4651], ["O", 0.0667, 0.3339, 0.931], ["O", 0.7834, 0.8916, 0.2989], ["O", 0.2807, 0.2759, 0.9437], ["O", 0.9118, 0.1584, 0.7658], ["Nb", 0.2322, 0.7581, 0.7622], ["O", 0.2251, 0.1754, 0.4517], ["O", 0.6937, 0.6163, 0.014], ["Tb", 0.7975, 0.1351, 0.9419], ["Tb", 0.4683, 0.8565, 0.5453], ["O", 0.1957, 0.5269, 0.0616]]}, "run_times": ["r²SCAN and HSE06 on the channel's crystal in our DFT code (4 atoms): 11 s on 16 vCPUs (Intel Xeon).", "melt and quench of the insulator on the channel with PET-MAD, 10 runs (279 atoms): 774 to 1,708 s each on 16 vCPUs (AMD EPYC).", "r²SCAN relaxation of the stack in our DFT code, 10 runs (369 atoms): 522 to 1,020 s each on 16 vCPUs (Intel Xeon).", "melt, quench and vibrations of the glass with PET-MAD, on its energy's gradient, 6 runs (96 atoms): 2,737 to 3,184 s each on 4 vCPUs (AMD EPYC).", "r²SCAN relaxation of the glass in our DFT code, 6 runs (96 atoms): 169 to 529 s each on 16 vCPUs (AMD EPYC, Intel Xeon).", "levels of the glass in our DFT code, once with HSE06 and twice with dielectric-dependent PBE0, 6 runs (96 atoms): 212 to 301 s each on 16 vCPUs (AMD EPYC)."]}